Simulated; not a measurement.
{"formula": "Sb3SeCl7", "space_group": "Cm", "property": "Bader charges", "method": {"name": "r²SCAN+rVV10, with Bader's analysis of the density", "program": "our DFT code", "known_error": "In our tests on over 100 crystals, our DFT code's and VASP's mean charges of an element differed by 0.01 e in the median, and by about 0.3 e at most, in perchlorates, where our DFT code's match a calculation with all the electrons."}, "notes": ["Sites are numbered by element in the order of the structure's list, and are given only where an element's atoms differ by 0.05 e or more.", "A Bader charge is not an oxidation state: in a salt it's usually smaller, and in an alloy it also counts how the atoms share the space.", "Our own script averages the atoms' charges, and gives any maximum of the density on a bond between two like atoms of a non-metal or metalloid to those atoms.", "The values leave out spin–orbit coupling.", "The remaining notes are on the crystal's structure and ground state.", "The gap of a halide in r²SCAN+rVV10 is typically 25 to 35% too narrow, by our tests."], "values": {"mean_charges_e": {"Sb": 1.53, "Se": -0.59, "Cl": -0.57}, "charges_of_unlike_sites_e": {"Cl1": -0.58, "Cl2": -0.57, "Cl3": -0.62, "Cl4": -0.55, "Cl5": -0.56}, "mean_basin_volumes_Å3": {"Sb": 22.0, "Se": 31.6, "Cl": 32.9}}, "structure": {"cell": {"a": 11.777, "b": 7.853, "c": 9.4, "beta": 128.23}, "sites": [["Sb", "2a", 0, 0, 0], ["Sb", "4b", 0.2496, 0.2473, 0.4786], ["Se", "2a", 0.0357, 0, 0.3062], ["Cl", "2a", 0.448, 0, 0.6231], ["Cl", "2a", 0.556, 0, 0.3222], ["Cl", "2a", 0.9663, 0, 0.6316], ["Cl", "4b", 0.2517, 0.2589, 0.2255], ["Cl", "4b", 0.3233, 0.2744, 0.8812]], "relaxed_in": "r²SCAN+rVV10", "starting_structure": "a calculated one from the Alexandria database"}, "ground_state": {"method": "r²SCAN+rVV10", "program": "our DFT code", "energy_above_hull_meV_per_atom": 61, "magnetic_order": "none"}, "notes_on_the_results": {"notes": ["The basins leave out 4% of the cell, where the density is under 0.001 electrons per bohr³."]}, "run_times": {"this_property": ["Our DFT code, r²SCAN+rVV10 single point with Bader charges (11 atoms, 120 k-points): 24 s on 16 vCPUs (Intel Xeon)."]}}